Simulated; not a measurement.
{"formula": "B2CS", "space_group": "I-42d", "property": "surface energy and band edges", "of": {"face": "(1 0 2)", "termination": "B, with B2C2S2 at 0.19 Å beneath it as cut"}, "method": {"name": "r²SCAN on a slab, with HSE06 for the band edges that are marked so", "program": "dft", "known_error": "In our tests on ten faces, ionisation energies were on average 0.4 eV off in HSE06 and 0.8 in r²SCAN, and up to 1.1 and 1.7 too low (MgO), and seven faces' affinities 0.3 and 0.4 eV off on average, and up to 0.9 and 1.2; the surface energy is untested."}, "notes": ["The band edges are the crystal's own, and leave out the face's states in the gap.", "The cut breaks 8.3 B–C (1.65 Å) and 8.3 B–S (1.96 Å) bonds per nm², for the two new faces together.", "The slab is bare and stoichiometric. A learned potential (PET-OMat) chose its cut and starting positions, from which r²SCAN relaxed it, with its middle held. A reconstruction may have been missed.", "The remaining notes are on the crystal's structure and ground state.", "The gap in r²SCAN is typically 20 to 30% too narrow, by our tests."], "caution": "Some of these results are doubtful; see the notes after them.", "values": {"surface_energy_J_per_m2": 1.8, "ionisation_energy_eV": 5.53, "electron_affinity_eV": 3.91, "ionisation_energy_hse06_eV": 5.94, "electron_affinity_hse06_eV": 3.72, "gap_at_face_eV": 0.24, "filled_surface_states_above_valence_top_eV": 0.76, "empty_surface_states_below_conduction_bottom_eV": 0.62, "tensile_surface_stress_averaged_over_directions_N_per_m": 0.3, "outer_atoms_move_out_from_slab_middle_A": {"B": -0.33}}, "structure": {"cell": {"a": 4.149, "c": 8.201}, "sites": [["B", "8d", 0.1853, 0.25, 0.125], ["C", "4a", 0, 0, 0], ["S", "4b", 0, 0, 0.5]], "relaxed_in": "r²SCAN", "starting_structure": "a calculated one from the Alexandria database", "slab": {"atoms": 88, "thickness_A": 16.0, "surface_cell": {"a": 4.15, "b": 11.67, "gamma": 90.0}}}, "ground_state": {"method": "r²SCAN", "program": "dft", "energy_above_hull_meV_per_atom": 75, "magnetic_order": "none"}, "notes_on_the_results": {"notes": ["The face's states suggest that broken B–C and B–S bonds are left dangling, and a face that rebonds can have a far lower energy and other band edges.", "HSE06 was run on a mesh that is coarse for a slab with no gap, so its band edges are less sure."]}, "run_times": {"this_property": ["The learned potential PET-OMat, first guess at the structure, which DFT may not use (8 atoms): 8 s on 4 vCPUs (Intel Xeon).", "The learned potential PET-OMat, screening and relaxations of candidate slabs, 4 runs (at most 128 atoms): from 55 s (1 face) to 12 min (13 faces) on 16 vCPUs (AMD EPYC), summing to 18 min.", "r²SCAN relaxation in a fixed cell, 2 runs (cell with vacuum): 44 s (32 atoms, 16 k-points, 6 steps) and 1.9 min (56 atoms, 8 k-points, 8 steps) on 4 vCPUs (Intel Xeon).", "r²SCAN relaxation in a fixed cell, 6 runs (cell with vacuum): from 21 s (48 atoms, 16 k-points, 4 steps) to 92 s (80 atoms, 40 k-points, 10 steps) on 16 vCPUs, summing to 5.5 min.", "r²SCAN single point, 12 runs: from 3 s (8 atoms, 144 k-points) to 3.4 min (56 atoms, 70 k-points, cell with vacuum) on 4 vCPUs, summing to 10 min.", "r²SCAN single point, 15 runs: from 8 s (48 atoms, 12 k-points, cell with vacuum) to 3.4 min (88 atoms, 70 k-points, cell with vacuum) on 16 vCPUs, summing to 15 min.", "r²SCAN single point with band energies, 2 runs (cell with vacuum): 32 s (48 atoms, 16 k-points, bands at 38 k-points) and 1.9 min (88 atoms, 70 k-points, bands at 21 k-points) on 16 vCPUs (AMD EPYC).", "r²SCAN single point with band energies, 2 runs (8 atoms, bands at 1 k-point): 3 s (147 k-points) and 3 s (5×5×5 k-mesh) on 4 vCPUs (Intel Xeon).", "HSE06 single point with band energies (8 atoms, 147 k-points, bands at 1 k-point): 6 s on 16 vCPUs (AMD EPYC).", "HSE06 single point, 3 runs (cell with vacuum): from 26 s (32 atoms, 9 k-points) to 60 s (56 atoms, 10 k-points) on 16 vCPUs, summing to 2.3 min.", "Together these used 13 vCPU-hours.", "These runs were for 6 cuts of its faces together."]}}